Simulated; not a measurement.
{"formula": "K3Co(CN)6", "space_group": "P2_1/c", "property": "orbital make-up of the electronic states", "method": {"name": "r²SCAN, with Löwdin's projections of the states", "program": "our DFT code", "known_error": "In our tests on 61 crystals, our DFT code and VASP agreed within 0.05 eV on a centre and 1 point on a share nine times in ten, but another choice of orbitals often changes a share by 10 to 60% of itself, and typically moves a centre by 0.1 eV, or by 0.3 for an early metal's d and 0.7 for a metal's p."}, "notes": ["Our DFT code projects the states on free atoms' orbitals, made orthogonal by Löwdin's method, and our own script averages over energy, so counts and shares are approximate.", "A shell's centre is the mean energy of the middle 80% of its filled states, over all its element's atoms, and its marks are the means around their 10% and 90% points. Its count includes its share of the bonds, so a formally empty shell has one too.", "What a shell has below the lowest energy that is counted, as in the 2s bands of N, O and F, is left out, so its count can be short.", "Energies are from the valence-band top, and states are counted down to −12 eV, or −17 for K 3p. A shell may have gaps between its marks, so its centre is a mean and needn't be a level. Weight in a distant band can pull a mark far out, and the centre too.", "The shares of the highest filled and the lowest empty state are means over any states that are degenerate with them. Those within 0.3 eV can differ, since a flatter band nearby can outweigh that state.", "The remaining notes are on the crystal's structure and ground state.", "The gap in r²SCAN is typically 20 to 30% too narrow, by our tests.", "r²SCAN puts the magnetic metals Cr, Fe and Co too low in energy beside many of their compounds, so this crystal's energy above the hull may be too high."], "caution": "Some of these results are doubtful; see the notes after them.", "values": {"filled_shells": {"K 3p": {"electrons_per_atom": 6.0, "centre_eV": -11.04, "lower_mark_eV": -11.1, "upper_mark_eV": -11.0}, "Co 3d": {"electrons_per_atom": 7.6, "centre_eV": -1.53, "lower_mark_eV": -5.0, "upper_mark_eV": -0.1}, "C 2p": {"electrons_per_atom": 2.5, "centre_eV": -2.74, "lower_mark_eV": -5.7, "upper_mark_eV": -1.1}, "N 2p": {"electrons_per_atom": 3.7, "centre_eV": -1.94, "lower_mark_eV": -3.7, "upper_mark_eV": -0.7}}, "shares_within_0.3_eV_of_the_valence_band_top_percent": {"Co 3d": 69, "N 2p": 27, "C 2p": 3, "the rest": 1}, "shares_within_0.3_eV_of_the_conduction_band_bottom_percent": {"Co 3d": 44, "C 2p": 12, "N 2p": 4, "the rest": 40}, "shares_of_the_highest_filled_state_percent": {"Co 3d": 67, "N 2p": 29, "C 2p": 4, "the rest": 1}, "shares_of_the_lowest_empty_state_percent": {"Co 3d": 44, "C 2p": 12, "N 2p": 3, "the rest": 41}}, "structure": {"cell": {"a": 7.006, "b": 10.321, "c": 8.328, "beta": 107.45}, "sites": [["K", "2a", 0, 0, 0], ["K", "4e", 0.4988, 0.2292, 0.875], ["Co", "2c", 0, 0, 0.5], ["C", "4e", 0.1196, 0.1637, 0.5272], ["C", "4e", 0.1812, 0.5554, 0.8876], ["C", "4e", 0.1825, 0.5507, 0.2053], ["N", "4e", 0.1999, 0.2362, 0.0471], ["N", "4e", 0.2922, 0.5896, 0.8166], ["N", "4e", 0.2947, 0.5807, 0.3337]], "relaxed_in": "r²SCAN", "starting_structure": "a calculated one from the Materials Project"}, "ground_state": {"method": "r²SCAN", "program": "our DFT code", "energy_above_hull_meV_per_atom": 49, "magnetic_order": "none"}, "notes_on_the_results": {"notes": ["The highest energy at which K 3p holds most of the states is −10.91 eV, and the next band begins 3.05 eV above that.", "The rest of the states lies in shells that aren't named, such as most elements' outer s, or in no orbital, as between the atoms. At the conduction-band bottom it is so large that the named shells are a poor description. Most metals' empty p shells aren't projected on, so their neighbours' counts and shares take in part of that weight."]}, "run_times": {"this_property": ["Our DFT code, r²SCAN single point with density of states (32 atoms, 48 k-points, 378-point k-mesh for the density of states): 75 s on 16 vCPUs (AMD EPYC)."]}}